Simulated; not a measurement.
{"material": "amorphous Ta₄₀Si₃₉Hf₂₁ oxide", "family": "amorphous high-κ oxides", "design": {"base": "Hf", "second": "Si", "second_percent": 39, "third": "Ta", "third_percent": 40, "fourth": null, "fourth_percent": 0, "nitrogen": 0}, "nominal_atomic_percent": {"Hf": 6.56, "O": 68.75, "Si": 12.19, "Ta": 12.5}, "method": "One cell of this glass, which learned potentials quenched from the melt and DFT then relaxed. One cell's values scatter about the glass's. Springs kept the hot anions from pairing. So fast a quench leaves more disorder than a real glass has, and the composition may really crystallise or unmix. VASP then calculated the cells in r²SCAN+rVV10 at one k-point, without spin. A cell counts as relaxed if no force is over 0.15 eV/Å. A learned potential proposes how the ions follow a strain or a field, and directions in which it slides are pinned. That can leave one cell's modulus a fifth too high. The moduli are Voigt's averages, an upper bound. Neighbours are counted within 1.32 times the cation's usual distance to its three nearest anions, and their means are over the cations. The mean bond length averages each kind of bond's median. The formation energy is from the elements' crystals and molecules, whose runs had their own cutoff and k-meshes, with no correction. The electrons' responses are plain r²SCAN's. The spectrum is of independent electrons on a finer mesh, with the empty bands raised by HSE06's shift. Tauc's line is fitted where α is 30,000 to 200,000 per cm, and no gap is given where it ends well below the cells' lowest transitions. The index is at 633 nm, from ε∞ in a finite field, with that spectrum's dispersion.", "check_against_measurements": {"summary": "Against measurements on dense films and bulk glasses of oxides and oxynitrides, this method's mean error, and its root-mean-square error in a change, were: density 1% low and 5% (45 cases); Young's modulus 18% low and 21% (29 cases); index 1% high and 3% (34 cases); dielectric constant κ 3% low and 37% (76 cases); Tauc gap 13% low and 23% (31 cases, and 1 with no value). Over amorphous materials of all sorts, they were 1% high and 2% for 50 bond lengths, and 1% high and 13% for 53 coordination numbers. No formation energy or thermal conductivity was compared.", "properties": {"density": {"bar": "met", "least_change_taken_as_resolved": "12%"}, "Young's modulus": {"bar": "missed, with an error in a change of 21% (23% among films), against a bar of 11% and 64% for predicting no change", "least_change_taken_as_resolved": "26%"}, "refractive index": {"bar": "missed, with an error in a change of 4.1% among films, against a bar of 3.5% and 19% for predicting no change", "least_change_taken_as_resolved": "7%"}, "dielectric constant κ": {"bar": "missed, with an error in a change of 37% (45% among films), against a bar of 15% and 90% for predicting no change", "least_change_taken_as_resolved": "57%"}, "Tauc gap": {"bar": "missed, with an error in a change of 23%, against a bar of 9% and 39% for predicting no change", "least_change_taken_as_resolved": "26%"}, "mean bond length": {"bar": "missed, with an error in a change of 2.7% among films, against a bar of 2% and 22% for predicting no change", "least_change_taken_as_resolved": "4%"}, "mean coordination number": {"bar": "missed, with an error in a change of 13% (15% among films), against a bar of 10% and 69% for predicting no change", "least_change_taken_as_resolved": "17%"}}}, "atoms_in_the_cell": {"Hf": 7, "O": 68, "Si": 12, "Ta": 12}, "density_g_per_cm3": 5.522, "youngs_modulus_gpa": 72.279, "mean_coordination": 5.032, "mean_bond_length_angstrom": 1.882, "formation_energy_ev_per_atom": -3.114, "static_dielectric_constant": 9.837, "refractive_index": 1.806, "tauc_gap_ev": 5.229, "bulk_modulus_gpa": 51.035, "shear_modulus_gpa": 28.592, "electronic_dielectric_constant": 3.169, "hse06_gap_between_levels_at_gamma_ev": 5.153, "failures": [], "structure_from_the_learned_potential": {"cubic_cell_side_angstrom": 11.389, "positions_angstrom": {"Hf": [[4.016, 8.5, 5.422], [9.024, 6.034, 1.796], [3.835, 5.256, 4.44], [8.48, 2.793, 2.968], [6.526, 10.883, 6.518], [0.363, 3.488, 8.682], [0.73, 6.295, 4.476]], "O": [[6.224, 4.339, 8.201], [0.327, 2.031, 5.265], [0.303, 5.359, 9.309], [6.135, 8.994, 5.611], [5.707, 0.487, 2.303], [2.088, 7.864, 8.379], [8.309, 0.047, 5.781], [8.076, 1.246, 10.218], [11.057, 10.301, 5.244], [3.419, 0.561, 10.727], [1.328, 11.155, 0.6], [0.838, 2.317, 2.187], [10.118, 1.182, 0.675], [3.909, 10.118, 1.045], [1.821, 2.975, 7.193], [7.231, 4.611, 5.836], [2.652, 3.108, 4.573], [3.618, 1.935, 2.0], [10.402, 3.131, 7.287], [3.86, 3.838, 9.902], [10.206, 6.055, 3.642], [7.805, 7.073, 4.763], [7.066, 6.581, 1.805], [2.9, 6.737, 10.61], [5.622, 1.975, 9.797], [5.332, 0.909, 5.917], [10.097, 5.896, 0.117], [2.569, 0.751, 5.737], [0.799, 8.253, 3.659], [9.707, 1.178, 3.422], [4.323, 10.201, 6.713], [0.255, 7.289, 6.392], [0.275, 4.664, 5.509], [3.305, 9.568, 4.036], [1.573, 2.263, 9.748], [9.697, 7.042, 9.193], [5.735, 8.762, 2.337], [4.464, 4.036, 2.993], [3.73, 1.107, 7.986], [9.481, 3.463, 4.825], [2.01, 5.221, 3.363], [2.007, 9.275, 6.202], [2.456, 9.419, 10.404], [8.261, 8.502, 6.952], [0.474, 7.663, 10.523], [2.558, 4.324, 0.926], [11.142, 9.067, 7.891], [7.814, 4.002, 10.565], [8.51, 9.631, 3.718], [6.684, 11.29, 8.39], [4.463, 6.503, 1.522], [8.004, 4.792, 3.212], [7.367, 2.27, 1.309], [9.417, 7.975, 1.755], [10.355, 10.38, 2.29], [10.354, 3.012, 10.036], [6.599, 2.623, 3.674], [5.323, 3.76, 0.591], [5.49, 5.757, 10.409], [9.462, 6.027, 6.588], [6.17, 6.738, 6.882], [4.597, 4.74, 6.167], [5.078, 6.875, 3.976], [6.034, 10.97, 10.884], [2.778, 6.873, 5.289], [7.806, 10.101, 1.262], [9.456, 3.731, 1.442], [1.197, 11.323, 3.282]], "Si": [[6.638, 0.653, 9.83], [1.984, 7.93, 10.015], [2.782, 10.631, 0.041], [6.026, 5.07, 6.796], [8.992, 9.445, 2.119], [1.882, 2.271, 5.743], [3.921, 0.391, 6.551], [10.862, 6.409, 10.227], [10.818, 3.305, 5.754], [5.695, 7.149, 2.416], [1.107, 8.43, 7.24], [7.103, 7.759, 6.016]], "Ta": [[2.436, 3.276, 2.519], [3.373, 2.015, 9.568], [9.533, 11.013, 4.461], [1.397, 9.831, 4.334], [3.914, 5.415, 0.103], [0.099, 0.557, 1.759], [6.055, 3.994, 10.057], [9.88, 7.617, 7.464], [5.844, 10.374, 1.301], [8.692, 5.35, 4.886], [5.545, 2.508, 2.142], [9.045, 2.597, 11.234]]}}, "structure_relaxed_by_dft": {"cubic_cell_side_angstrom": 11.337, "positions_angstrom": {"Hf": [[4.083, 8.384, 5.305], [8.954, 5.957, 1.816], [3.815, 5.141, 4.481], [8.438, 2.774, 3.031], [6.603, 10.779, 6.422], [0.265, 3.549, 8.787], [0.764, 6.273, 4.479]], "O": [[6.304, 4.474, 8.223], [0.478, 2.012, 5.369], [0.254, 5.462, 9.27], [6.183, 8.966, 5.365], [5.693, 0.436, 2.328], [2.077, 7.826, 8.349], [8.334, 0.118, 5.679], [7.936, 1.322, 10.131], [11.003, 10.132, 5.215], [3.311, 0.732, 10.595], [1.284, 11.181, 0.586], [0.784, 2.339, 2.237], [10.037, 1.181, 0.614], [3.831, 10.186, 0.989], [2.103, 2.771, 7.38], [7.293, 4.577, 5.855], [2.732, 3.141, 4.685], [3.575, 1.86, 2.112], [10.42, 3.062, 7.302], [3.77, 3.86, 9.773], [10.231, 5.973, 3.632], [7.896, 7.017, 4.673], [6.979, 6.433, 1.783], [2.814, 6.776, 10.611], [5.521, 2.001, 9.529], [5.354, 0.844, 5.93], [10.036, 5.9, 0.137], [2.663, 0.669, 5.671], [0.834, 8.168, 3.589], [9.769, 1.196, 3.365], [4.407, 9.992, 6.618], [0.244, 7.309, 6.357], [0.317, 4.656, 5.594], [3.322, 9.465, 3.946], [1.433, 2.324, 9.826], [9.594, 7.157, 9.192], [5.642, 8.659, 2.209], [4.453, 4.003, 2.973], [3.683, 0.741, 8.02], [9.529, 3.394, 4.838], [1.994, 5.138, 3.369], [2.042, 9.234, 6.142], [2.417, 9.489, 10.288], [8.224, 8.577, 6.829], [0.427, 7.751, 10.512], [2.504, 4.211, 0.903], [11.14, 9.101, 7.872], [7.697, 4.051, 10.642], [8.407, 9.613, 3.683], [6.708, 11.173, 8.304], [4.359, 6.389, 1.53], [7.996, 4.751, 3.292], [7.348, 2.225, 1.343], [9.306, 7.901, 1.794], [10.248, 10.33, 2.263], [10.179, 3.15, 10.032], [6.561, 2.563, 3.703], [5.232, 3.61, 0.558], [5.396, 5.718, 10.406], [9.432, 6.073, 6.63], [6.178, 6.772, 6.742], [4.65, 4.701, 6.19], [5.064, 6.8, 3.951], [5.925, 11.005, 10.797], [2.784, 6.781, 5.278], [7.733, 10.029, 1.175], [9.386, 3.721, 1.488], [1.129, 11.264, 3.277]], "Si": [[6.526, 0.676, 9.681], [1.938, 7.986, 9.976], [2.732, 10.729, 11.297], [6.082, 5.096, 6.776], [8.885, 9.389, 2.088], [2.043, 2.2, 5.826], [3.966, 0.226, 6.541], [10.757, 6.502, 10.208], [10.857, 3.258, 5.779], [5.619, 7.049, 2.367], [1.132, 8.429, 7.198], [7.138, 7.761, 5.856]], "Ta": [[2.405, 3.257, 2.529], [3.183, 2.084, 9.275], [9.555, 10.937, 4.378], [1.429, 9.749, 4.279], [3.801, 5.383, 0.054], [0.043, 0.598, 1.757], [5.976, 3.942, 10.013], [9.831, 7.708, 7.453], [5.768, 10.32, 1.238], [8.787, 5.305, 4.94], [5.491, 2.448, 2.162], [8.893, 2.596, 11.234]]}}, "run_times": ["melt and quench on the learned potential PET-MAD-S 1.6 (with VASP's single points, to correct its pressure), 5 runs (96 to 99 atoms): 6,826 to 10,394 s each on 4 vCPUs (AMD EPYC).", "r²SCAN+rVV10 relaxation in VASP, 6 runs (96 to 103 atoms): 428 to 1,414 s each on 16 vCPUs (AMD EPYC, Intel Xeon).", "r²SCAN response to a field in VASP, 4 runs (96 to 99 atoms): 1,934 to 4,274 s each on 16 vCPUs (AMD EPYC, Intel Xeon).", "r²SCAN response to a field in VASP (again, by damped steps, as the Born charges had missed their sum rule), 3 runs (96 to 99 atoms): 1,970 to 4,574 s each on 16 vCPUs (AMD EPYC, Intel Xeon).", "r²SCAN+rVV10 force constants in VASP, 4 runs (96 to 99 atoms): 623 to 1,559 s each on 16 vCPUs (AMD EPYC, Intel Xeon).", "r²SCAN+rVV10 elastic constants in VASP, 6 runs (96 to 103 atoms): 869 to 1,999 s each on 16 vCPUs (AMD EPYC).", "HSE06 levels in VASP, 4 runs (96 to 99 atoms): 191 to 237 s each on 16 vCPUs (AMD EPYC).", "r²SCAN optical spectrum in VASP, 4 runs (96 to 99 atoms): 539 to 787 s each on 16 vCPUs (AMD EPYC, Intel Xeon).", "melt and quench on the learned potential PET-MAD-S 1.6 (103 atoms): 5,336 s on 4 vCPUs (AMD EPYC)."]}